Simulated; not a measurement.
{"material": "amorphous In₂O₃", "defect": "interstitial Ni", "method": "These results are calculated by density functional theory, in the hybrid HSE06 unless a key names another functional. The film is modelled by 6 periodic cells, with no surface, which were chosen from 8 for a low energy and a wide gap. First the learned potential PET-MAD-S 1.6 quenched them from the melt at about 60 K/ps, with springs to keep hot anions from pairing. r²SCAN then aged each by keeping whichever of over 100 local disturbances lowered it, and r²SCAN+rVV10 relaxed it to zero stress. Plain r²SCAN then relaxed its atoms once more. Each site is a random hollow of a cell. The film only relaxes about the defect, and isn't melted or annealed with it, so an impurity that was there during growth may be bonded otherwise. The search can move the defect by a bond or more, and to another place at each charge. Our plane-wave PAW DFT code relaxed each charge at fixed volume and spin, first in r²SCAN (500 eV) from distorted starts and from the neighbouring charges' structures, and then in HSE06 (450 eV) from the best of those, and at some sites also from the bond that two holes make in the cell with nothing added, at the k-point (¼, ¼, ¼), with Γ too for the band edges. Spin–orbit coupling and zero-point motion are left out. Charged cells have Kumagai and Oba's correction, and vertical levels that of Gake et al., both in our own code, with the film's dielectric constants from perturbation theory in r²SCAN, at Γ in one to three of its cells. A carrier that is trapped away from the defect gets a point charge of its own, even in a neutral cell. Where such a neutral has one pair and no spin, the defect's point charge is shifted by the dipole of the ions' moves. With a distant carrier the correction is rough, and can be off by more than the error stated below.", "known_error": "In our tests, mostly on vacancies, H and main-group guests in oxides and nitrides, a site's thermodynamic level in HSE06 moved by 0.05 eV in VASP at the same structures (root mean square), by 0.2 in a cell four times as large, and by 0.2 with 60% more starts, which moved a mean of six sites by 0.1. Most hardly moved, and a few by 1 eV or more. Those starts moved HSE06's vertical levels by 0.4 eV, and formation energies in both HSE06 and r²SCAN by 0.2, apart from two sites in Si₃N₄. Where we compared them, HSE06's gaps of such cells lay from about 1.5 eV under measured ones (SiO₂ and AlN) to about 1 over (Nb₂O₅), so whether a level near an edge is in a real film's gap isn't settled.", "check_against_measurements": "In HSE06, eleven vertical levels in amorphous oxides were 0.9 eV from measured absorption, photoemission and detrapping energies (root mean square), which misses our bar of 0.6, though an absorption also has the attraction that these leave out. The error in a change was 1.2 eV, against 2.1 for predicting none. HSE06's thermodynamic levels in two silicate glasses failed against redox potentials in melts: under 80% of pairs were in order, and changes were worse than predicting none. A melt compensates each charge and these cells don't, and the errors follow the defect's charge, by about 1 eV for each unit.", "definitions": "A level is the Fermi level at which two relaxed charges are equal in energy, whatever barrier lies between them. A vertical level keeps the atoms of its first charge, and has no attraction between electron and hole. Each method's edges are its own highest filled and lowest empty levels of the same cell with nothing added. They can be tail states, and they and the film's own traps can lie on the miscoordinated atoms that a fast quench leaves. U is the level at which a charge gains an electron less that at which it loses one. It is given only at sites where every carrier is on or beside the defect, and the spin on the Ni changes in both steps with no bond between anions made or broken, so its mean needn't be the difference of the mean levels. A carrier counts as spread if under about half of it lies in a sphere of 15 atoms' volume. So small a cell can't hold a shallow, hydrogen-like state. A state with no unpaired electron is spin-restricted. Some vertical levels' final states were also tried with two unpaired electrons, of parallel or opposed spins, and the lowest that is on or beside the defect counts. Each method has its own state of each charge, which is the lowest that it found before any correction, except that one with a spread carrier has to be 0.7 eV lower to count, and one with a carrier trapped elsewhere 0.5 eV. Charges that weren't tried can be lower, as the film itself can trap further carriers. A bond is any contact within 0.45 Å of the covalent radii's sum that no third atom bridges at over 80°. But two cations, or two anions, that have two N or O neighbours in common count as bonded only if they share a filled orbital near the gap. Formation energies have the Fermi level at the method's own valence edge, and exchange atoms with fcc Ni. They leave out what the glass itself gained, where undoing the defect shows a gain. If the Ni held all the change, its formal valence would be the charge. An atom's spin or share is that in its Voronoi cell. Where a state lists contacts between the film's cations, two that have an N or O neighbour in common appear only if they share a filled orbital near the gap. A real bond can be missing from that list.", "charges_tried": ["+4", "+3", "+2", "+1", "0"], "site": "3 of 6", "place_angstrom": [1.31, 6.34, 9.78], "the_host_cells_atoms_by_number_of_bonds_in_r2scan": {"In": {"5": 12, "6": 27, "7": 3}, "O": {"3": 9, "4": 54}}, "structure_before_relaxing_made_from_the_r2scan_host": {"lattice_angstrom": [[11.157, -0.24, 0.018], [-0.244, 11.034, -0.193], [0.017, -0.194, 11.084]], "positions_angstrom": {"In1": [0.47, 8.95, 3.51], "In2": [3.55, 8.64, 10.26], "In3": [1.09, 5.48, 7.4], "In4": [9.21, 4.5, 9.95], "In5": [7.95, 6.46, 6.85], "In6": [1.01, 10.67, 9.83], "In7": [0.74, 6.39, 1.38], "In8": [0.86, 4.03, 4.41], "In9": [8.56, 1.21, 9.35], "In10": [11.67, 1.39, 7.48], "In11": [6.11, 6.5, 10.21], "In12": [6.25, 3.25, 8.93], "In13": [3.61, 3.58, 2.26], "In14": [5.99, 6.28, 3.59], "In15": [4.14, 3.35, 5.49], "In16": [9.55, 10.64, 0.84], "In17": [5.46, 0.88, 3.47], "In18": [9.49, 3.65, 6.98], "In19": [9.84, 6.18, 4.03], "In20": [6.58, 3.97, 1.04], "In21": [2.51, 0.36, 5.22], "In22": [7.52, 0.49, 6.23], "In23": [6.46, 9.7, 0.56], "In24": [8.75, 7.3, 1.02], "In25": [5.17, 8.95, 5.55], "In26": [7.95, 8.87, 3.91], "In27": [1.12, 2.9, 10.88], "In28": [4.37, 0.89, 0.36], "In29": [7.74, 9.24, 8.67], "In30": [1.61, 0.7, 2.09], "In31": [5.0, 0.0, 8.32], "In32": [10.63, 7.41, 9.22], "In33": [3.22, 5.49, 10.63], "In34": [4.6, 6.03, 7.37], "In35": [2.7, 6.57, 4.72], "In36": [7.37, 3.56, 4.64], "In37": [2.17, 9.01, 7.15], "In38": [3.51, 8.71, 2.14], "In39": [9.76, 3.06, 2.04], "In40": [10.11, 0.87, 4.12], "In41": [3.2, 2.87, 8.47], "In42": [10.21, 9.56, 6.38], "O43": [4.48, 7.74, 3.77], "O44": [10.48, 7.41, 2.28], "O45": [2.34, 7.29, 11.41], "O46": [11.59, 2.15, 3.17], "O47": [0.45, 10.48, 7.79], "O48": [2.77, 2.06, 6.6], "O49": [2.87, 4.49, 3.97], "O50": [7.67, 5.64, 0.16], "O51": [9.03, -0.25, 7.83], "O52": [0.63, 6.06, 5.23], "O53": [3.76, 10.48, 6.22], "O54": [8.0, 10.67, 10.46], "O55": [8.98, 1.17, 2.35], "O56": [1.64, 1.67, 9.26], "O57": [5.71, 4.85, 5.12], "O58": [0.26, 1.12, 0.41], "O59": [8.79, 10.46, 4.99], "O60": [6.82, 1.4, 8.03], "O61": [1.27, 7.44, 8.21], "O62": [9.19, 7.98, 7.71], "O63": [7.86, 4.43, 8.14], "O64": [9.8, 8.12, 4.79], "O65": [3.57, 1.82, 3.9], "O66": [5.04, 8.04, 0.63], "O67": [2.92, 9.96, 8.8], "O68": [5.2, 10.19, 10.09], "O69": [8.83, 2.22, 5.49], "O70": [5.4, 2.26, 1.7], "O71": [1.91, 7.46, 2.98], "O72": [3.68, 7.68, 6.34], "O73": [5.12, 5.07, 2.12], "O74": [2.73, 2.16, 1.0], "O75": [2.94, 5.16, 6.44], "O76": [2.05, 4.72, 1.01], "O77": [7.92, 3.87, 2.69], "O78": [4.59, 1.72, 9.54], "O79": [6.85, 7.59, 5.31], "O80": [4.83, 3.87, 7.57], "O81": [2.47, 10.46, 0.33], "O82": [7.9, 6.83, 2.96], "O83": [4.1, 6.83, 9.28], "O84": [-0.35, 10.62, 2.59], "O85": [10.3, 5.34, 8.24], "O86": [6.23, 9.78, 7.26], "O87": [6.24, 10.34, 4.36], "O88": [10.07, 2.36, 8.57], "O89": [10.81, 4.73, 2.88], "O90": [7.68, 2.82, 10.48], "O91": [2.0, 4.4, 9.26], "O92": [10.4, 3.61, 0.18], "O93": [8.73, 5.08, 5.48], "O94": [10.6, 9.11, 10.46], "O95": [0.36, 3.59, 6.43], "O96": [6.38, 6.82, 8.09], "O97": [7.57, 8.02, 10.38], "O98": [6.04, 2.02, 5.14], "O99": [8.12, 9.28, 1.8], "O100": [5.14, -0.52, 1.96], "O101": [1.11, 9.32, 5.44], "O102": [5.18, 4.52, 10.42], "O103": [0.42, 0.77, 5.58], "O104": [10.32, 6.18, 10.9], "O105": [2.32, 10.29, 3.16], "Ni106": [1.31, 6.34, 9.78]}}, "gap_in_hse06_ev": 2.2, "gap_in_r2scan_ev": 1.2, "levels": [{"charges": "+4/+3", "above_valence_edge_in_hse06_ev": -0.68, "below_conduction_edge_in_hse06_ev": 2.87, "above_valence_edge_in_r2scan_ev": -0.57, "notes_on_hse06": ["Here it lies below the valence edge, so charge +4 is at best metastable."]}, {"charges": "+3/+2", "above_valence_edge_in_hse06_ev": 1.11, "below_conduction_edge_in_hse06_ev": 1.09, "above_valence_edge_in_r2scan_ev": 0.89}, {"charges": "+2/+1", "above_valence_edge_in_hse06_ev": null, "below_conduction_edge_in_hse06_ev": null, "notes_on_hse06": ["Here there is no value, as a carrier is spread over the cell at charge +1."]}, {"charges": "+1/0", "above_valence_edge_in_hse06_ev": null, "below_conduction_edge_in_hse06_ev": null, "notes_on_hse06": ["Here there is no value, as a carrier is spread over the cell at charge +1 and 0."]}], "vertical_levels": [{"from_charge": "+4", "to_charge": "+3", "above_valence_edge_in_hse06_ev": 0.96, "below_conduction_edge_in_hse06_ev": 1.24}, {"from_charge": "+3", "to_charge": "+4", "above_valence_edge_in_hse06_ev": -0.7, "below_conduction_edge_in_hse06_ev": 2.9, "notes_on_hse06": ["Here it lies within the valence band."]}, {"from_charge": "+3", "to_charge": "+2", "above_valence_edge_in_hse06_ev": 2.36, "below_conduction_edge_in_hse06_ev": -0.16, "notes_on_hse06": ["Here it lies within the conduction band."]}, {"from_charge": "+2", "to_charge": "+3", "above_valence_edge_in_hse06_ev": -0.07, "below_conduction_edge_in_hse06_ev": 2.27, "notes_on_hse06": ["Here it lies within the valence band."]}], "u_by_charge_in_hse06_ev": {"+3": 1.78}, "states_in_hse06": [{"charge": "+4", "unpaired_electrons": 4, "carriers": "on or beside the defect", "formation_energy_in_r2scan_ev": -4.52, "correction_included_in_hse06_ev": 2.11, "bonds_of_the_added_Ni": "O at 1.86, O at 1.99, O at 2.01, O at 2.02, O at 2.05, O at 2.08 Å", "atoms_with_most_spin": [{"atom": "Ni106", "spin": 2.08}, {"atom": "O45", "spin": 0.94, "from_the_added_atom_angstrom": 2.0, "bonds": "Ni at 1.99, In at 2.29, In at 2.36 Å"}, {"atom": "O91", "spin": 0.25, "from_the_added_atom_angstrom": 1.9, "bonds": "Ni at 1.86, In at 2.17, In at 2.19, In at 2.35 Å"}, {"atom": "O104", "spin": 0.18, "from_the_added_atom_angstrom": 2.0, "bonds": "Ni at 2.01, In at 2.16, In at 2.18, In at 2.24 Å"}], "other_minima": [{"uncorrected_energy_over_this_in_hse06_ev": -0.48, "unpaired_electrons": 2, "carriers": "some trapped elsewhere in the film"}, {"uncorrected_energy_over_this_in_hse06_ev": 0.03, "unpaired_electrons": 2, "carriers": "some trapped elsewhere in the film"}], "unpaired_electrons_tried_in_either_method": [0, 2, 4], "starts": {"HSE06": 3, "r²SCAN": 30}, "largest_force_ev_per_angstrom": 0.022, "relaxed_positions_of_atoms_that_moved_over_0.15_angstrom": {"In1": [0.15, 8.58, 3.93], "In2": [3.76, 8.65, 10.14], "In3": [0.92, 5.8, 6.84], "In4": [9.97, 4.39, 9.74], "In5": [8.16, 6.95, 6.35], "In6": [1.33, 10.87, 9.87], "In7": [0.95, 6.39, 1.65], "In8": [1.08, 3.98, 4.1], "In9": [9.11, 1.3, 9.84], "In10": [11.99, 2.29, 7.48], "In11": [7.26, 5.97, 9.4], "In12": [6.39, 3.0, 8.92], "In13": [3.72, 3.58, 2.42], "In14": [5.89, 6.4, 3.48], "In15": [4.16, 3.43, 5.76], "In16": [9.71, 10.36, 1.07], "In17": [5.34, 0.75, 3.53], "In18": [9.29, 3.73, 6.79], "In19": [9.33, 5.84, 3.55], "In20": [6.75, 3.77, 1.01], "In21": [2.39, 0.53, 5.48], "In24": [8.82, 7.37, 0.86], "In26": [7.91, 9.04, 3.9], "In27": [1.23, 3.06, 11.11], "In28": [4.52, 0.9, 0.42], "In29": [7.64, 9.42, 8.76], "In30": [1.6, 0.68, 2.24], "In32": [10.64, 7.69, 8.98], "In33": [4.48, 5.76, 11.25], "In35": [2.8, 6.74, 4.42], "In36": [7.16, 3.51, 4.55], "In38": [3.49, 9.15, 2.21], "In39": [9.75, 2.79, 2.06], "In40": [10.15, 0.81, 4.3], "In41": [3.33, 3.13, 8.89], "In42": [10.27, 10.11, 6.78], "O43": [4.43, 7.91, 3.7], "O44": [10.42, 7.16, 2.26], "O45": [2.08, 7.26, 11.05], "O46": [11.51, 1.98, 3.18], "O47": [0.34, 9.85, 8.37], "O48": [2.86, 2.13, 6.92], "O49": [2.35, 5.22, 2.81], "O50": [8.62, 5.61, -0.19], "O51": [8.96, 0.11, 8.09], "O52": [0.79, 6.7, 4.98], "O54": [8.25, 10.53, 10.56], "O55": [9.05, 0.9, 2.49], "O56": [1.62, 1.87, 9.4], "O57": [5.57, 4.88, 4.85], "O58": [0.35, 0.69, 0.49], "O59": [8.9, 10.39, 5.2], "O60": [6.3, 1.5, 7.57], "O61": [1.4, 7.29, 8.3], "O62": [9.1, 8.34, 7.64], "O63": [7.98, 4.23, 8.35], "O64": [9.4, 7.71, 4.71], "O65": [2.88, 2.81, 4.19], "O66": [4.57, 7.95, 0.76], "O69": [8.61, 2.2, 5.45], "O70": [5.33, 2.25, 1.86], "O71": [1.88, 8.01, 2.82], "O73": [5.16, 5.05, 1.93], "O74": [2.61, 2.26, 1.21], "O75": [2.97, 5.25, 5.95], "O76": [3.0, 4.54, -0.4], "O79": [6.71, 7.73, 5.02], "O80": [4.83, 4.05, 7.76], "O81": [2.69, 10.46, 0.46], "O82": [7.67, 6.61, 2.51], "O83": [3.88, 6.65, 9.31], "O84": [-0.17, 10.44, 2.91], "O85": [10.21, 5.73, 8.06], "O87": [6.3, 10.47, 4.46], "O88": [10.18, 2.68, 8.45], "O89": [10.75, 4.52, 2.79], "O90": [7.46, 2.31, 10.59], "O91": [1.71, 4.51, 8.4], "O92": [10.25, 2.86, 0.04], "O93": [8.5, 5.08, 5.37], "O94": [10.26, 8.32, 10.88], "O95": [0.15, 3.98, 5.99], "O96": [6.52, 6.73, 7.65], "O97": [7.31, 7.91, 10.3], "O98": [5.65, 2.15, 4.93], "O100": [5.38, -0.53, 1.92], "O101": [0.92, 9.62, 5.63], "O102": [5.98, 4.64, 10.39], "O103": [0.36, 1.07, 6.02], "O104": [11.74, 4.95, 10.87], "O105": [2.96, 11.06, 3.37], "Ni106": [2.06, 5.84, 9.65]}}, {"charge": "+3", "unpaired_electrons": 1, "carriers": "on or beside the defect", "lowest_of_the_charges_tried_at_fermi_levels": "below 1.11 eV", "formation_energy_in_r2scan_ev": -5.09, "correction_included_in_hse06_ev": 1.28, "bonds_of_the_added_Ni": "O at 1.83, O at 1.89, O at 1.90, O at 2.02, O at 2.10, O at 2.20 Å", "atoms_with_most_spin": [{"atom": "Ni106", "spin": 0.92}, {"atom": "O76", "spin": 0.11, "from_the_added_atom_angstrom": 2.1, "bonds": "Ni at 2.10, In at 2.15, In at 2.18, In at 2.21 Å"}], "other_minima": [{"uncorrected_energy_over_this_in_hse06_ev": 0.26, "unpaired_electrons": 1}, {"uncorrected_energy_over_this_in_hse06_ev": 0.53, "unpaired_electrons": 3}], "unpaired_electrons_tried_in_either_method": [1, 3], "starts": {"HSE06": 5, "r²SCAN": 23}, "largest_force_ev_per_angstrom": 0.008, "relaxed_positions_of_atoms_that_moved_over_0.15_angstrom": {"In1": [0.16, 8.56, 3.94], "In2": [3.66, 8.54, 10.19], "In3": [0.97, 5.78, 6.89], "In4": [9.95, 4.37, 9.74], "In5": [8.15, 6.95, 6.34], "In6": [1.31, 10.84, 9.88], "In7": [1.01, 6.43, 1.58], "In8": [1.08, 3.95, 4.1], "In9": [9.07, 1.29, 9.85], "In10": [11.99, 2.29, 7.49], "In11": [7.22, 5.94, 9.4], "In12": [6.36, 2.99, 8.93], "In14": [5.9, 6.38, 3.47], "In15": [4.16, 3.42, 5.74], "In16": [9.65, 10.34, 1.05], "In17": [5.32, 0.78, 3.53], "In18": [9.3, 3.74, 6.8], "In19": [9.35, 5.83, 3.55], "In20": [6.71, 3.81, 1.0], "In21": [2.38, 0.5, 5.5], "In23": [6.49, 9.52, 0.5], "In24": [8.83, 7.33, 0.85], "In26": [7.9, 9.06, 3.89], "In27": [1.21, 3.01, 11.1], "In28": [4.51, 0.87, 0.43], "In29": [7.65, 9.41, 8.77], "In30": [1.58, 0.62, 2.25], "In32": [10.63, 7.67, 8.98], "In33": [4.38, 5.82, 11.28], "In35": [2.79, 6.73, 4.41], "In36": [7.16, 3.51, 4.56], "In38": [3.54, 9.14, 2.2], "In39": [9.73, 2.76, 2.06], "In40": [10.15, 0.8, 4.31], "In41": [3.33, 3.13, 8.91], "In42": [10.26, 10.1, 6.78], "O43": [4.44, 7.88, 3.69], "O44": [10.46, 7.12, 2.25], "O45": [2.37, 6.94, 11.17], "O46": [11.51, 1.95, 3.19], "O47": [0.31, 9.85, 8.38], "O48": [2.84, 2.12, 6.9], "O49": [2.31, 5.21, 2.81], "O50": [8.59, 5.56, -0.18], "O51": [8.95, 0.1, 8.09], "O52": [0.79, 6.72, 5.03], "O54": [8.2, 10.52, 10.57], "O55": [9.03, 0.88, 2.51], "O56": [1.61, 1.82, 9.39], "O57": [5.58, 4.87, 4.86], "O58": [0.33, 0.64, 0.5], "O59": [8.88, 10.39, 5.21], "O60": [6.3, 1.45, 7.62], "O61": [1.39, 7.3, 8.33], "O62": [9.1, 8.33, 7.62], "O63": [7.96, 4.21, 8.35], "O64": [9.39, 7.71, 4.68], "O65": [2.91, 2.83, 4.15], "O66": [4.81, 8.04, 0.75], "O69": [8.62, 2.19, 5.47], "O70": [5.3, 2.27, 1.84], "O71": [1.9, 8.03, 2.83], "O73": [5.12, 5.08, 1.93], "O74": [2.59, 2.16, 1.2], "O75": [2.97, 5.23, 5.94], "O76": [3.01, 4.41, -0.3], "O78": [4.59, 1.67, 9.69], "O79": [6.72, 7.73, 5.0], "O80": [4.84, 4.01, 7.74], "O81": [2.67, 10.37, 0.48], "O82": [7.68, 6.54, 2.49], "O83": [3.84, 6.57, 9.24], "O84": [-0.21, 10.41, 2.92], "O85": [10.2, 5.7, 8.04], "O87": [6.28, 10.46, 4.45], "O88": [10.16, 2.66, 8.45], "O89": [10.73, 4.47, 2.81], "O90": [7.45, 2.33, 10.6], "O91": [1.74, 4.5, 8.44], "O92": [10.24, 2.83, 0.05], "O93": [8.51, 5.08, 5.36], "O94": [10.24, 8.3, 10.88], "O95": [0.17, 3.98, 6.01], "O96": [6.51, 6.7, 7.63], "O97": [7.37, 7.87, 10.25], "O98": [5.68, 2.13, 4.97], "O99": [8.07, 9.15, 1.85], "O100": [5.38, -0.49, 1.93], "O101": [0.92, 9.62, 5.63], "O102": [5.9, 4.65, 10.39], "O103": [0.34, 1.06, 6.04], "O104": [11.73, 4.92, 10.8], "O105": [2.95, 11.04, 3.39], "Ni106": [2.06, 5.8, 9.78]}}, {"charge": "+2", "unpaired_electrons": 2, "carriers": "on or beside the defect", "lowest_of_the_charges_tried_at_fermi_levels": "above 1.11 eV", "formation_energy_in_r2scan_ev": -4.2, "correction_included_in_hse06_ev": 0.65, "bonds_of_the_added_Ni": "O at 2.01, O at 2.03, O at 2.07, O at 2.12, O at 2.14, O at 2.22 Å", "atoms_with_most_spin": [{"atom": "Ni106", "spin": 1.71}], "unpaired_electrons_tried_in_either_method": [0, 2], "starts": {"HSE06": 1, "r²SCAN": 13}, "largest_force_ev_per_angstrom": 0.023, "relaxed_positions_of_atoms_that_moved_over_0.15_angstrom": {"In1": [0.17, 8.56, 3.97], "In2": [3.74, 8.56, 10.19], "In3": [0.97, 5.74, 6.89], "In4": [9.95, 4.36, 9.78], "In5": [8.17, 6.96, 6.33], "In6": [1.35, 10.86, 9.89], "In7": [1.07, 6.53, 1.52], "In8": [1.06, 3.96, 4.08], "In9": [9.05, 1.28, 9.87], "In10": [11.98, 2.3, 7.51], "In11": [7.19, 5.95, 9.4], "In12": [6.34, 3.0, 8.94], "In14": [5.91, 6.4, 3.46], "In15": [4.14, 3.43, 5.74], "In16": [9.68, 10.3, 1.08], "In17": [5.31, 0.81, 3.53], "In18": [9.29, 3.74, 6.82], "In19": [9.39, 5.84, 3.59], "In20": [6.72, 3.86, 0.99], "In21": [2.38, 0.49, 5.52], "In23": [6.54, 9.53, 0.51], "In24": [8.85, 7.27, 0.87], "In26": [7.92, 9.09, 3.9], "In27": [1.2, 3.08, 11.09], "In28": [4.56, 0.89, 0.42], "In29": [7.65, 9.4, 8.77], "In30": [1.6, 0.63, 2.26], "In32": [10.65, 7.65, 8.99], "In33": [4.36, 5.87, 11.25], "In35": [2.79, 6.74, 4.41], "In36": [7.15, 3.52, 4.57], "In38": [3.57, 9.13, 2.17], "In39": [9.7, 2.72, 2.08], "In40": [10.17, 0.79, 4.34], "In41": [3.31, 3.15, 8.92], "In42": [10.27, 10.1, 6.83], "O43": [4.45, 7.89, 3.68], "O44": [10.49, 7.11, 2.27], "O45": [2.48, 7.08, 11.25], "O46": [11.52, 1.92, 3.21], "O47": [0.33, 9.83, 8.42], "O48": [2.85, 2.1, 6.88], "O49": [2.28, 5.26, 2.8], "O50": [8.52, 5.5, -0.14], "O51": [8.95, 0.09, 8.11], "O52": [0.79, 6.71, 5.04], "O54": [8.23, 10.49, 10.59], "O55": [9.04, 0.82, 2.54], "O56": [1.6, 1.82, 9.42], "O57": [5.58, 4.9, 4.86], "O58": [0.35, 0.57, 0.53], "O59": [8.89, 10.39, 5.24], "O60": [6.31, 1.46, 7.63], "O61": [1.41, 7.28, 8.3], "O62": [9.13, 8.34, 7.63], "O63": [7.94, 4.22, 8.36], "O64": [9.4, 7.72, 4.69], "O65": [2.91, 2.89, 4.12], "O66": [4.92, 8.07, 0.78], "O68": [5.34, 10.13, 10.03], "O69": [8.61, 2.2, 5.48], "O70": [5.28, 2.3, 1.84], "O71": [1.92, 8.09, 2.88], "O73": [5.11, 5.12, 1.92], "O74": [2.55, 2.21, 1.2], "O75": [2.98, 5.25, 5.94], "O76": [3.02, 4.44, -0.32], "O77": [7.91, 3.66, 2.65], "O79": [6.74, 7.74, 4.98], "O80": [4.82, 4.02, 7.73], "O81": [2.72, 10.43, 0.49], "O82": [7.71, 6.47, 2.51], "O83": [4.05, 6.69, 9.23], "O84": [-0.19, 10.4, 2.95], "O85": [10.2, 5.69, 8.08], "O87": [6.29, 10.49, 4.45], "O88": [10.13, 2.65, 8.47], "O89": [10.66, 4.4, 2.88], "O90": [7.4, 2.29, 10.61], "O91": [1.66, 4.38, 8.37], "O92": [10.22, 2.77, 0.07], "O93": [8.5, 5.08, 5.38], "O94": [10.27, 8.22, 10.91], "O95": [0.13, 3.97, 5.98], "O96": [6.56, 6.71, 7.61], "O97": [7.42, 7.86, 10.25], "O98": [5.66, 2.15, 4.98], "O99": [8.1, 9.1, 1.86], "O100": [5.41, -0.47, 1.94], "O101": [0.93, 9.62, 5.67], "O102": [5.88, 4.65, 10.38], "O103": [0.34, 1.05, 6.07], "O104": [11.66, 4.9, 10.91], "O105": [2.96, 11.06, 3.41], "Ni106": [2.06, 5.84, 9.72]}}, {"charge": "+1", "unpaired_electrons": 1, "carriers": "some spread over the cell", "bonds_of_the_added_Ni": "O at 2.01, O at 2.03, O at 2.06, O at 2.12, O at 2.14, O at 2.23 Å", "atoms_with_most_spin": [{"atom": "Ni106", "spin": 1.71}], "other_minima": [{"uncorrected_energy_over_this_in_hse06_ev": 0.0, "unpaired_electrons": 3}], "unpaired_electrons_tried_in_either_method": [1, 3], "starts": {"HSE06": 4, "r²SCAN": 26}, "largest_force_ev_per_angstrom": 0.013, "relaxed_positions_of_atoms_that_moved_over_0.15_angstrom": {"In1": [0.17, 8.56, 3.97], "In2": [3.74, 8.56, 10.19], "In3": [0.97, 5.74, 6.9], "In4": [9.95, 4.36, 9.78], "In5": [8.18, 6.96, 6.34], "In6": [1.35, 10.86, 9.9], "In7": [1.06, 6.52, 1.53], "In8": [1.07, 3.95, 4.09], "In9": [9.05, 1.27, 9.87], "In10": [11.98, 2.3, 7.52], "In11": [7.19, 5.95, 9.41], "In12": [6.34, 2.99, 8.95], "In14": [5.91, 6.39, 3.47], "In15": [4.14, 3.43, 5.75], "In16": [9.68, 10.29, 1.08], "In17": [5.31, 0.81, 3.53], "In18": [9.28, 3.73, 6.83], "In19": [9.39, 5.83, 3.6], "In20": [6.74, 3.86, 0.99], "In21": [2.38, 0.49, 5.52], "In23": [6.54, 9.53, 0.52], "In24": [8.85, 7.27, 0.87], "In26": [7.92, 9.08, 3.91], "In27": [1.2, 3.08, 11.11], "In28": [4.56, 0.9, 0.43], "In29": [7.64, 9.4, 8.77], "In30": [1.6, 0.63, 2.27], "In32": [10.65, 7.65, 9.0], "In33": [4.36, 5.86, 11.26], "In35": [2.79, 6.74, 4.42], "In36": [7.15, 3.52, 4.57], "In38": [3.57, 9.13, 2.17], "In39": [9.71, 2.72, 2.08], "In40": [10.17, 0.79, 4.34], "In41": [3.31, 3.16, 8.92], "In42": [10.27, 10.11, 6.83], "O43": [4.45, 7.89, 3.69], "O44": [10.48, 7.1, 2.28], "O45": [2.48, 7.08, 11.25], "O46": [11.52, 1.92, 3.21], "O47": [0.32, 9.83, 8.42], "O48": [2.85, 2.1, 6.89], "O49": [2.29, 5.25, 2.81], "O50": [8.51, 5.48, -0.13], "O51": [8.94, 0.09, 8.12], "O52": [0.78, 6.71, 5.04], "O54": [8.24, 10.48, 10.59], "O55": [9.04, 0.82, 2.54], "O56": [1.6, 1.83, 9.43], "O57": [5.58, 4.89, 4.87], "O58": [0.35, 0.58, 0.54], "O59": [8.89, 10.38, 5.24], "O60": [6.31, 1.45, 7.63], "O61": [1.41, 7.28, 8.31], "O62": [9.13, 8.34, 7.64], "O63": [7.94, 4.22, 8.37], "O64": [9.4, 7.71, 4.7], "O65": [2.91, 2.87, 4.13], "O66": [4.92, 8.07, 0.78], "O68": [5.34, 10.12, 10.03], "O69": [8.61, 2.19, 5.48], "O70": [5.29, 2.3, 1.85], "O71": [1.92, 8.08, 2.89], "O73": [5.11, 5.12, 1.92], "O74": [2.56, 2.2, 1.21], "O75": [2.98, 5.24, 5.95], "O76": [3.01, 4.44, -0.32], "O77": [7.92, 3.67, 2.66], "O79": [6.73, 7.74, 4.99], "O80": [4.82, 4.02, 7.74], "O81": [2.72, 10.42, 0.49], "O82": [7.71, 6.47, 2.52], "O83": [4.06, 6.69, 9.24], "O84": [-0.19, 10.4, 2.96], "O85": [10.19, 5.69, 8.08], "O87": [6.29, 10.49, 4.45], "O88": [10.13, 2.65, 8.47], "O89": [10.67, 4.4, 2.88], "O90": [7.4, 2.29, 10.62], "O91": [1.65, 4.38, 8.38], "O92": [10.21, 2.77, 0.07], "O93": [8.5, 5.08, 5.39], "O94": [10.28, 8.23, 10.92], "O95": [0.13, 3.96, 5.99], "O96": [6.56, 6.71, 7.62], "O97": [7.42, 7.85, 10.26], "O98": [5.67, 2.14, 4.99], "O99": [8.1, 9.09, 1.87], "O100": [5.42, -0.46, 1.93], "O101": [0.92, 9.62, 5.68], "O102": [5.87, 4.64, 10.39], "O103": [0.34, 1.05, 6.08], "O104": [11.66, 4.91, 10.91], "O105": [2.97, 11.05, 3.41], "Ni106": [2.06, 5.84, 9.73]}}, {"charge": "0", "unpaired_electrons": 2, "carriers": "some spread over the cell", "bonds_of_the_added_Ni": "O at 2.01, O at 2.03, O at 2.06, O at 2.12, O at 2.14, O at 2.23 Å", "atoms_with_most_spin": [{"atom": "Ni106", "spin": 1.71}], "unpaired_electrons_tried_in_either_method": [0, 2], "starts": {"HSE06": 2, "r²SCAN": 24}, "largest_force_ev_per_angstrom": 0.011, "relaxed_positions_of_atoms_that_moved_over_0.15_angstrom": {"In1": [0.16, 8.56, 3.97], "In2": [3.73, 8.56, 10.19], "In3": [0.96, 5.74, 6.9], "In4": [9.94, 4.36, 9.78], "In5": [8.18, 6.96, 6.35], "In6": [1.35, 10.86, 9.9], "In7": [1.06, 6.51, 1.54], "In8": [1.07, 3.95, 4.09], "In9": [9.05, 1.27, 9.87], "In10": [11.98, 2.3, 7.52], "In11": [7.18, 5.94, 9.41], "In12": [6.33, 2.99, 8.95], "In14": [5.91, 6.39, 3.47], "In15": [4.14, 3.42, 5.76], "In16": [9.68, 10.29, 1.08], "In17": [5.3, 0.81, 3.53], "In18": [9.28, 3.73, 6.83], "In19": [9.38, 5.82, 3.59], "In20": [6.75, 3.87, 0.99], "In21": [2.38, 0.5, 5.51], "In23": [6.54, 9.53, 0.52], "In24": [8.84, 7.27, 0.87], "In26": [7.91, 9.07, 3.91], "In27": [1.2, 3.07, 11.12], "In28": [4.55, 0.9, 0.43], "In29": [7.63, 9.4, 8.77], "In30": [1.6, 0.62, 2.27], "In32": [10.64, 7.65, 9.0], "In33": [4.36, 5.86, 11.27], "In35": [2.79, 6.73, 4.42], "In36": [7.15, 3.51, 4.57], "In38": [3.56, 9.13, 2.17], "In39": [9.71, 2.72, 2.08], "In40": [10.16, 0.79, 4.34], "In41": [3.3, 3.16, 8.93], "In42": [10.27, 10.11, 6.84], "O43": [4.44, 7.89, 3.69], "O44": [10.48, 7.1, 2.28], "O45": [2.48, 7.08, 11.26], "O46": [11.52, 1.92, 3.21], "O47": [0.32, 9.83, 8.43], "O48": [2.85, 2.09, 6.9], "O49": [2.29, 5.24, 2.81], "O50": [8.5, 5.47, -0.12], "O51": [8.93, 0.09, 8.11], "O52": [0.78, 6.71, 5.05], "O54": [8.23, 10.48, 10.59], "O55": [9.04, 0.82, 2.54], "O56": [1.59, 1.83, 9.43], "O57": [5.57, 4.89, 4.87], "O58": [0.35, 0.58, 0.54], "O59": [8.89, 10.37, 5.24], "O60": [6.31, 1.45, 7.63], "O61": [1.4, 7.28, 8.32], "O62": [9.12, 8.34, 7.64], "O63": [7.93, 4.21, 8.37], "O64": [9.4, 7.7, 4.7], "O65": [2.91, 2.85, 4.14], "O66": [4.92, 8.07, 0.78], "O68": [5.35, 10.11, 10.02], "O69": [8.61, 2.18, 5.48], "O70": [5.3, 2.31, 1.86], "O71": [1.91, 8.08, 2.89], "O73": [5.12, 5.12, 1.92], "O74": [2.57, 2.19, 1.21], "O75": [2.97, 5.24, 5.95], "O76": [3.01, 4.44, -0.31], "O77": [7.93, 3.68, 2.66], "O79": [6.73, 7.74, 5.0], "O80": [4.82, 4.02, 7.74], "O81": [2.72, 10.41, 0.48], "O82": [7.71, 6.48, 2.52], "O83": [4.05, 6.69, 9.24], "O84": [-0.2, 10.4, 2.96], "O85": [10.18, 5.69, 8.08], "O87": [6.28, 10.48, 4.45], "O88": [10.12, 2.65, 8.47], "O89": [10.68, 4.41, 2.87], "O90": [7.39, 2.28, 10.62], "O91": [1.64, 4.38, 8.38], "O92": [10.21, 2.77, 0.07], "O93": [8.5, 5.07, 5.39], "O94": [10.28, 8.23, 10.93], "O95": [0.13, 3.96, 5.99], "O96": [6.55, 6.71, 7.62], "O97": [7.42, 7.84, 10.26], "O98": [5.67, 2.14, 5.0], "O99": [8.1, 9.09, 1.86], "O100": [5.42, -0.46, 1.92], "O101": [0.92, 9.62, 5.68], "O102": [5.87, 4.64, 10.39], "O103": [0.33, 1.05, 6.07], "O104": [11.65, 4.91, 10.91], "O105": [2.97, 11.04, 3.4], "Ni106": [2.05, 5.84, 9.73]}}]}